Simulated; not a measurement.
{"property": "adsorption energy beyond DFT", "adsorbate": "AlMe2Cl", "adsorbate_name": "chlorodimethylaluminium", "adsorbate_formula": "C2H6AlCl", "surface": "dried amorphous SiO₂, with strained, exposed Si and 1.4 free OH per nm²", "series": ["Adsorption of the methylaluminium chlorides on dried amorphous SiO₂, with strained, exposed Si and 1.4 free OH per nm², changing the number of Cl", "Adsorption of compounds of Al on dried amorphous SiO₂, with strained, exposed Si and 1.4 free OH per nm², changing the ligands", "Adsorption of AlMe2Cl on amorphous SiO₂, changing how the surface is ended"], "definition": "The energy of the slab with one adsorbate, less those of the relaxed clean slab and the free adsorbate, so that a negative one means binding. It has no zero-point, thermal or spin–orbit term.", "slab": "The slab was cut from a glass that the learned potential PET-MAD-S 1.6 quenched from the melt, and that r²SCAN+rVV10 relaxed to zero stress. Its lower part is held, and the cut bonds there are capped with H or OH. That potential chose which silanols to condense, and annealed the top, and r²SCAN+rVV10 then chose among several forms. Its cell has 58 O, 29 Si and 8 H, and one adsorbate on one side, which is 0.69 per nm².", "structures": "A value beyond DFT is from single points on r²SCAN+rVV10's lattice and structures, and not at its own minimum. The structure with the adsorbate is the lowest found in which it stays whole, from poses that learned potentials proposed. Its Al is bonded to 1 O of the surface; its Cl is bonded to 1 Si of the surface.", "methods": {"RPA": "Exact exchange and the RPA's correlation on PBEsol's orbitals, with PAW, cutoffs of 570 eV for the orbitals and 200 eV for the response, and the DFT code's own corrections for that cutoff and for the mesh. It takes the whole slab, without spin, in a cell 24 Å high, with the Γ point, and the free adsorbate in a box. rSE adds renormalised single excitations.", "CCSD(T)-corrected": "The slab's value in RPA+rSE, plus CCSD(T)'s less RPA+rSE's on the slab's atoms that lie round the adsorbate, which are cut alike from the clean slab. With H on their 13 cut bonds they make the cluster H14O13Si8. CCSD(T) is MP2, extrapolated from triple- and quadruple-zeta sets with half of the counterpoise correction, plus its difference from MP2 in the smaller set, with frozen cores, frozen natural orbitals and a tolerance of 1 meV. The sets are correlation-consistent, with diffuse functions on Cl and O. The cluster's RPA is extrapolated like its MP2, and its functionals take the larger set.", "the functionals": "Plane-wave PAW DFT, with a dipole correction and Gaussian smearing of 0.01 eV, extrapolated to none. r²SCAN+rVV10 relaxed the slabs at a cutoff of 570 eV with the Γ point. rev-vdW-DF2, RPBE-D3, HSE06-D3 and ωB97M-V are self-consistent single points on those structures, at 510 eV (570 for ωB97M-V). D3 is the dftd3 library's, with zero damping for RPBE and Becke–Johnson damping for HSE06. The free adsorbate is in a box, at Γ, relaxed from a conformer that the learned potential OrbMol chose. The DFT code's cutoffs are the middle of a smooth edge, and its single points have its search for lower electronic states. The slab's runs have no spin, and that with the adsorbate was tested for a magnetic state."}, "known_errors": {"beyond DFT": "This sort of face and adsorbate is unchecked against measurements. Against 14 measured energies of small molecules on hydroxylated silica, CCSD(T)-corrected erred by 0.43 eV (79%) on average, nearly all by binding too strongly, which missed our marks; r²SCAN+rVV10 erred by 0.51 eV (95%) in the same cases. All but one set a powder against the best site of one patch of glass, which is a hollow or a strained Si. In tests of convergence alone, a finer mesh or a higher response cutoff moved the RPA by 0.01 eV (1%) on average. A larger cluster moved the corrected value by 0.01 eV (1%). It also keeps the difference between RPA+rSE in plane waves and in Gaussians, which was 0.02 eV (2%) on average and 0.09 eV at most.", "the functionals": "Against 14 measured energies of small molecules on hydroxylated silica, r²SCAN+rVV10 failed our check. It missed them by 0.51 eV on average (95% of their mean), mostly binding too strongly, and changes between like cases by 0.30 eV (326%). The other methods' errors in the energies were 83% in rev-vdW-DF2, 78% in RPBE-D3, 101% in HSE06-D3 and 93% in ωB97M-V. All but one of those cases set a powder against the best site of a small patch of glass, which has deep hollows and strained Si. They leave out additions across a Si–O bond, by a rule made after the first results. On quartz, the one crystal, r²SCAN+rVV10's error was 5%. None of those adsorbates had Al or Cl. In 76 adsorptions of molecules on silicon and, less often, its oxide and nitride, mostly weak ones, the mean differences from our values corrected to CCSD(T) were 8% (0.05 eV) for r²SCAN+rVV10, 10% for rev-vdW-DF2, 12% for ωB97M-V, 15% for RPBE-D3 and 17% for HSE06-D3. In 70 random cases, two searches that were at least as thorough as this one differed by over 0.05 eV in five (by up to 1.2 eV, or about 50%), and in a sixth only one of them found a minimum with the molecule whole. So a lower structure is missed in a few per cent or more. In 25 cases, 1.3 to 2 times the area moved the energy by 0.02 eV on average (1%), and 0.19 at most. In 27 cases on nine crystalline faces, a slab half as thick again moved it by 0.01 eV on average (1%) and 0.08 at most, but on rutile TiO₂(110) the thickness moved it by up to 0.3 eV (12%). "}, "notes": ["This is one patch of 1.5 nm² of one glass, whose sites differ from each other and from other patches'. It has strained small rings, and hollows about 5 Å deep. Its two silanols are a vicinal pair, with no hydrogen bond. One top Si is strongly flattened, and may be unusually reactive.", "The energies count from a single molecule, but its vapour can be largely dimers or larger clusters, from which it would bind less strongly.", "The energies here count from a higher, metastable form.", "In r²SCAN+rVV10 the search also met a lower product of a reaction, so the whole adsorbate is at best metastable."], "by_how_much_each_binds_more_than_that_CCSD(T)_value_percent": {"RPA+rSE": 2, "RPA": -6, "r²SCAN+rVV10": 7, "rev-vdW-DF2": -4, "RPBE-D3": -11, "HSE06-D3": 9, "ωB97M-V": 5}, "parts_of_RPA+rSE_eV": {"without_correlation": -0.64, "RPA_correlation": -0.93, "single_excitations": -0.14}, "the_cluster": {"adsorption_energy_on_it_alone_eV": {"r²SCAN+rVV10": -1.46, "ωB97M-V": -1.41, "Hartree–Fock": -0.56, "MP2": -1.41, "RPA": -1.25, "RPA+rSE": -1.41, "CCSD(T)": -1.37}, "the_slab's_CCSD(T)_value_with_r²SCAN+rVV10_in_place_of_RPA+rSE_eV": -1.7, "whole_counterpoise_correction_of_extrapolated_MP2_eV": 0.029, "largest_T1_diagnostic": 0.013, "structure": {"about": "In Å, with z along the outward normal. The cluster's last 13 H are its caps.", "adsorbate": ["Al 0.00 0.00 0.00", "C -1.56 -0.47 1.06", "H -1.30 -0.64 2.11", "H -2.05 -1.38 0.70", "H -2.31 0.32 1.05", "C 1.36 1.27 0.55", "H 1.04 2.30 0.37", "H 2.29 1.06 0.01", "H 1.60 1.20 1.62", "Cl 1.21 -1.91 -0.60"], "cluster": ["O 0.15 1.18 -5.36", "Si 1.39 0.16 -4.99", "Si -1.34 0.54 -5.27", "O 3.50 -2.15 -4.55", "Si 2.53 -3.41 -4.18", "O -1.96 1.11 -3.92", "O 3.54 -4.57 -3.66", "O 1.15 -0.55 -3.55", "O 1.35 -2.98 -3.14", "Si -2.78 -1.96 -2.72", "O 0.70 4.13 -1.89", "Si 0.41 -1.70 -2.62", "Si -0.86 3.77 -2.26", "Si -1.71 0.78 -2.36", "O -4.01 -2.90 -2.12", "O -2.89 -0.40 -2.16", "O -0.40 -0.01 -1.78", "Si 2.32 4.39 -2.07", "O -1.15 -2.31 -2.55", "O -1.45 2.29 -1.76", "O 3.11 3.36 -1.11", "H 2.63 2.68 -0.63", "H 1.35 -0.89 -6.03", "H 2.65 0.94 -5.04", "H -2.36 0.65 -6.35", "H -1.03 -0.91 -5.13", "H 4.41 -1.91 -4.73", "H 1.86 -3.95 -5.39", "H 4.05 -5.12 -3.06", "H -3.00 -2.22 -4.17", "H -0.99 3.91 -3.73", "H -1.74 4.71 -1.51", "H -4.72 -3.32 -2.61", "H 2.63 4.12 -3.49", "H 2.93 5.70 -1.76"]}}, "run_times": ["r²SCAN+rVV10 and ωB97M-V on capped clusters or the free adsorbate, in a quadruple-zeta basis, in the DFT code (45 atoms): 11 s on one H200.", "r²SCAN+rVV10 and ωB97M-V on capped clusters or the free adsorbate, in a quadruple-zeta basis, in the DFT code (10 atoms): 6 s on 16 vCPUs (AMD EPYC).", "MP2 on capped clusters or the adsorbate, in triple- and quadruple-zeta bases, in the DFT code (45 atoms): 148 s on one H200.", "MP2 on capped clusters or the adsorbate, in triple- and quadruple-zeta bases, in the DFT code (10 atoms): 7 s on 16 vCPUs (AMD EPYC).", "the RPA on PBEsol's orbitals, for capped clusters or the adsorbate, in triple- and quadruple-zeta bases, in the DFT code (45 atoms): 132 s on one H200.", "the RPA on PBEsol's orbitals, for capped clusters or the adsorbate, in triple- and quadruple-zeta bases, in the DFT code (10 atoms): 7 s on 16 vCPUs (AMD EPYC).", "CCSD(T) on capped clusters or the free adsorbate, in a triple-zeta basis, in the DFT code (45 atoms): 46 s on one H200.", "CCSD(T) on capped clusters or the free adsorbate, in a triple-zeta basis, in the DFT code (10 atoms): 6 s on 16 vCPUs (AMD EPYC).", "the RPA on PBEsol's orbitals, in the DFT code, 2 runs (95 to 105 atoms): 83 to 84 s each on one H200.", "the RPA on PBEsol's orbitals, for the free adsorbate, in the DFT code (10 atoms): 28 s on one H100."]}